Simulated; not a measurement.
{"formula": "(C6H12N10)Cl2", "space_group": "P-1", "property": "relaxed structure and formation energy", "method": {"name": "r²SCAN+rVV10", "program": "dft", "known_error": "On molecular and organic crystals with hydrogen in our tests, none with a Hubbard U, it put 14 formation energies 0.1 eV per atom below their measured enthalpies, and made volumes 5% too small, on average. Its competing phases and elements may have used any of our builds. Put on one zero, their energies agreed within 0.13 meV per atom in nine of ten, but about one magnetic run in fifty ended in another state."}, "notes": ["The hull is built from a list of measured and predicted phases of these elements, in the same method. Most of those were relaxed by a learned potential and then loosely by DFT, which in a few left the potential's cell as it was.", "The formation energy leaves out zero-point energy, which matters with so much hydrogen, and in our tests those of compounds rich in N–H bonds lay 0.06 to 0.19 eV per atom below their measured enthalpies.", "The cohesive energy is relative to free atoms, and not to free molecules.", "An organic compound can lie far above the hull and still keep, since its bonds change only over high barriers.", "A label such as C1 counts that element's sites, in the structure's order.", "The formation energy is relative to graphite, H₂ molecules, N₂ molecules and Cl₂ molecules.", "Our list of phases has no other structure of this formula, so none was compared.", "In a crystal of molecules, the gap in r²SCAN+rVV10 was typically 35 to 45% narrower than by G₀W₀ in our tests."], "values": {"formation_energy_eV_per_atom": -0.14, "energy_above_hull_meV_per_atom": 225, "cohesive_energy_eV_per_atom": 4.3, "band_gap_eV": 2.2, "gap_is_direct": false, "least_direct_gap_eV": 2.38, "density_g_per_cm3": 1.64, "volume_Å3_per_atom": 9.99, "magnetic_order": "none", "dimensions_of_bonding": 0, "is_polar": false, "nearest_neighbours_Å": {"H–N": 1.02, "C–H": 1.08, "C–N": 1.31, "H–Cl": 2.09}, "neighbours": {"C1": "3 N (1 at 1.31, 1 at 1.34 and 1 at 1.36 Å)", "C2": "2 N at 1.31 and 1.39 Å and 1 C at 1.43 Å", "C3": "1 H at 1.08 Å and 2 C at 1.35 and 1.43 Å (C–C–C 122°)", "H1, H2 and H5": "1 N at 1.02 to 1.03 Å, facing 1 Cl at 2.09 to 2.25 Å (N–H···Cl 147 to 166°)", "H3 and H4": "1 N at 1.02 Å, facing 1 Cl at 2.35 to 2.49 Å (N–H···Cl 155 to 175°)", "H6": "1 C at 1.08 Å", "N1": "1 H at 1.03 Å, 1 C at 1.34 Å and 1 N at 1.37 Å (C–N–N 112°)", "N2": "2 C at 1.36 and 1.39 Å and 1 N at 1.39 Å", "N3": "1 C at 1.31 Å and 1 N at 1.37 Å (C–N–N 105°)", "N4": "2 H at 1.02 Å (110° apart) and 1 N at 1.39 Å", "N5": "2 H at 1.02 Å (118° apart) and 1 C at 1.31 Å", "Cl": "1 H at 2.09 Å"}, "lowest_mixture_of_other_formulas": [{"formula": "NH4Cl", "space_group": "P-43m", "share_of_atoms": 0.4, "formation_energy_eV_per_atom": -0.706, "structure_is_from": "the Materials Project"}, {"formula": "C3H6N6", "space_group": "P2_1/c", "share_of_atoms": 0.333, "formation_energy_eV_per_atom": -0.23}, {"formula": "N2", "space_group": "P4_2/mnm", "share_of_atoms": 0.133, "formation_energy_eV_per_atom": -0.047, "structure_is_from": "the Materials Project"}, {"formula": "C", "share_of_atoms": 0.133}], "energy_above_that_mixture_meV_per_atom": 225}, "measured": ["Measured at an unlisted temperature: a = 6.253 Å, b = 7.102 Å, c = 7.458 Å, α = 71.64°, β = 82.20° and γ = 84.03° (Centore et al., Crystal Growth & Design, 2013; COD 4510651). The relaxed volume is 3.6% smaller. In the measured cell, the relaxed fractional coordinates put every atom but H within 0.09 Å of its measured place, and every H within 0.26 Å. A measured place of H is often rough, above all where it was found with X-rays, which hardly see H and put it too near the atom that it is bonded to.", "Measured: volume 10.28 Å³/atom (173 K, diffraction).", "Measured: volume 10.36 Å³/atom (293 K, diffraction)."], "structure": {"cell": {"a": 6.079, "b": 7.074, "c": 7.462, "alpha": 70.4, "beta": 82.5, "gamma": 86.38}, "sites": [["C", "2i", 0.0546, 0.2016, 0.2181], ["C", "2i", 0.2431, 0.64, 0.9063], ["C", "2i", 0.447, 0.5258, 0.9212], ["H", "2i", 0.1687, 0.1448, 0.957], ["H", "2i", 0.1993, 0.1578, 0.459], ["H", "2i", 0.1779, 0.486, 0.6203], ["H", "2i", 0.3087, 0.7005, 0.5009], ["H", "2i", 0.3419, 0.0495, 0.2967], ["H", "2i", 0.4881, 0.5215, 0.1998], ["N", "2i", 0.0468, 0.1929, 0.0429], ["N", "2i", 0.1298, 0.6931, 0.7455], ["N", "2i", 0.1348, 0.7073, 0.0371], ["N", "2i", 0.1654, 0.6388, 0.5814], ["N", "2i", 0.2068, 0.1278, 0.3339], ["Cl", "2i", 0.3756, 0.1545, 0.7069]], "relaxed_in": "r²SCAN+rVV10", "before_relaxation": {"source": "a measured one from the Crystallography Open Database", "space_group": "P-1", "cell": {"a": 6.253, "b": 7.102, "c": 7.458, "alpha": 71.64, "beta": 82.2, "gamma": 84.03}, "sites": [["C", "2i", 0.0513, 0.2073, 0.2124], ["C", "2i", 0.2436, 0.6377, 0.9088], ["C", "2i", 0.4493, 0.5235, 0.9224], ["H", "2i", 0.144, 0.16, 0.968], ["H", "2i", 0.18, 0.155, 0.432], ["H", "2i", 0.189, 0.515, 0.61], ["H", "2i", 0.295, 0.704, 0.521], ["H", "2i", 0.308, 0.07, 0.296], ["H", "2i", 0.4877, 0.5181, 0.1802], ["N", "2i", 0.0481, 0.1992, 0.0381], ["N", "2i", 0.1338, 0.69, 0.7494], ["N", "2i", 0.1348, 0.7022, 0.0416], ["N", "2i", 0.1775, 0.643, 0.5793], ["N", "2i", 0.201, 0.1353, 0.3268], ["Cl", "2i", 0.3738, 0.149, 0.7057]]}}, "notes_on_the_results": {"notes": ["DFT reaches this structure both by itself and after a learned potential has taken the relaxation's first steps. No distortion of lower symmetry was looked for, except any that an order of spins or orbitals brings, so the crystal may be unstable against one.", "The strongest bonds, judged by their lengths, form separate C₆H₁₂N₁₀ groups and single Cl atoms, and the shortest contact between those is H–Cl at 2.09 Å. Between atoms other than H it is N–Cl at 3.07 Å.", "No moments survive from a start with parallel spins.", "The band gap is indirect, from the zone-boundary point k = (0.5, 0.5, 0) to the zone-boundary point k = (0, 0.5, 0.5). The least direct gap lies at the zone-boundary point k = (0, 0.5, 0.5). Here k is in the reciprocal axes of the conventional cell."]}, "run_times": {"relaxation_and_ground_state": ["The learned potential PET-MAD, first guess at the structure, which DFT may not use (30 atoms): 16 s on 4 vCPUs (AMD EPYC).", "r²SCAN+rVV10 single point, 2 runs (30 atoms, 36 k-points, spin-polarised): 3 s each on one H100 GPU.", "r²SCAN+rVV10 relaxation, 3 runs (30 atoms): from 12 s (24 k-points, 9 steps) to 21 s (36 k-points, 15 steps) on 16 vCPUs, summing to 51 s.", "r²SCAN+rVV10 relaxation (30 atoms, 144 k-points, 2 steps): 3 s on one H100 GPU.", "r²SCAN+rVV10 single point with band energies, 3 runs (30 atoms, 36 k-points): from 15 s (bands at 30 k-points) to 25 s (bands at 140 k-points) on 4 vCPUs (Intel Xeon 6975P-C), summing to 64 s.", "Together these used 19 vCPU-minutes and 9 s of an H100."]}}